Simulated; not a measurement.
{"formula": "TlMnCrI6", "space_group": "P312", "property": "band gap", "method": {"name": "HSE06, without phonons or spin–orbit coupling, but for the values that name the coupling", "program": "dft", "known_error": "In our tests on 44 magnetic insulators of 3d metals, HSE06 missed the measured gap, mostly an edge of absorption, by 0.7 eV on average, and was usually too wide."}, "notes": ["The least direct gap is taken within one spin.", "HSE06's band edges were sought on its k-mesh, at points where the ground state's bands lie at or near their edges, and where its own levels pointed to a narrower gap. So a place that symmetry doesn't fix is usually taken from those bands, and is only rough.", "That is with the moments along c, and is only an estimate, since a magnet's band edges may be other states in the two methods.", "Coordinates of k are in the reciprocal axes of the conventional cell.", "The remaining notes are on the crystal's structure and ground state.", "r²SCAN+U+rVV10 can choose the wrong magnetic order, or give one to a crystal that really has none."], "caution": "The crystal's structure or ground state is in some doubt; see the notes after the results.", "structure": {"cell": {"a": 7.309, "c": 7.376}, "sites": [["Tl", "1a", 0, 0, 0], ["Mn", "1d", "1/3", "2/3", 0.5], ["Cr", "1f", "2/3", "1/3", 0.5], ["I", "6l", 0.375, 0.0137, 0.2811]], "relaxed_in": "r²SCAN+U+rVV10 (U = 1.7 eV on Mn and 1 eV on Cr)", "starting_structure": "a calculated one from the Alexandria database"}, "values": {"band_gap_eV": 1.22, "gap_type": "indirect", "valence_top_at": "near k = (0.34, 0.32, 0.12)", "conduction_bottom_at": "near k = (0.33, 0.33, 0.41)", "least_direct_gap_eV": 1.41, "least_direct_gap_at": "near k = (0.34, 0.33, 0.25)", "band_gap_with_spin_orbit_eV": 1.02, "sizes_of_the_largest_moments_within_atomic_spheres_μB": {"Mn": 4.61, "Cr": 3.22}}, "ground_state": {"method": "r²SCAN+U+rVV10", "program": "dft", "energy_above_hull_meV_per_atom": 55, "band_gap_eV": 0.66, "band_gap_with_spin_orbit_eV": 0.45, "magnetic_order": "ferromagnetic", "kind_of_order_is_decided_in_this_method": false}, "notes_on_the_results": {"notes": ["At their nearest, the two edges' k-points lie 0.25 Å⁻¹ apart.", "Both edges belong to the majority spin.", "The gap with spin–orbit coupling is HSE06's, less the 0.20 eV that the coupling takes from the gap in r²SCAN+U+rVV10 on this structure.", "The coupling changes the ground state's gap by at most a third, and on average narrows its direct gaps by under a third of the least one, so the bands are taken not to be inverted by it.", "The remaining notes are on the crystal's structure and ground state.", "The magnetic order is undecided, since the lowest states are too close to rank with confidence.", "The gap depends on the order: in r²SCAN+U+rVV10 and on the same k-points, another state, with opposed spins and no net moment, has a gap that is 0.26 eV wider."]}, "run_times": {"this_property": ["HSE06 single point with band energies (9 atoms, 3×3×3 k-mesh, bands at 7 k-points, spin-polarised): 2.5 min on 16 vCPUs (Intel Xeon)."]}}